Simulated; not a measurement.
{"formula": "BaSn4Bi", "space_group": "Immm", "property": "electric field gradients and quadrupole couplings", "method": {"name": "r²SCAN", "program": "dft", "known_error": "In our tests on 74 crystals, 83 quadrupole couplings of various elements lay typically 10% from the measured ones, and within 25% four times in five, though small ones can be far off."}, "notes": ["The gradients are for atoms at rest. Vzz is the tensor's principal value of largest size. A coupling is the size of eQVzz/h, for the isotope's tabulated quadrupole moment Q (Stone, IAEA, INDC(NDS)-0833, 2021, and for Bi arXiv:2503.19488). The gradients are calculated with harder PAW data than usual, which can change the gradients at elements other than Bi by about a tenth.", "Spin–orbit coupling is left out, which can move the gradients at and beside Sn and Bi. In our tests it moved some heavy elements' by next to nothing, and Bi's in Bi₂Se₃ by over half.", "The remaining notes are on the crystal's structure and ground state.", "r²SCAN puts grey tin, the reference for Sn, about 0.1 eV per atom too far below white tin, the metal (against the real difference in Mehl et al., arXiv:2010.07168). So a metal's formation energy can be about 0.1 eV too high for each Sn atom, as our fit to measured intermetallics also finds, with a wide scatter. That changes its energy above the hull only where elemental Sn is a competing phase."], "caution": "Some of these results are doubtful; see the notes after them.", "structure": {"cell": {"a": 4.67, "b": 7.375, "c": 11.124}, "sites": [["Ba", "2a", 0, 0, 0], ["Sn", "8l", 0, 0.1984, 0.3294], ["Bi", "2d", 0.5, 0, 0.5]], "relaxed_in": "r²SCAN", "starting_structure": "a calculated one from the Alexandria database"}, "values": {"sites": {"Ba": {"Vzz_1e21_V_per_m2": -3.04, "asymmetry": 0.81, "isotope": "137Ba", "quadrupole_coupling_size_MHz": 17.3, "highest_NQR_line_MHz": 9.57}, "Sn": {"Vzz_1e21_V_per_m2": -13.2, "asymmetry": 0.57}, "Bi": {"Vzz_1e21_V_per_m2": -54.8, "asymmetry": 0.36, "Vzz_axis": "along b (towards a neighbouring Ba)", "isotope": "209Bi", "quadrupole_coupling_size_MHz": 560, "highest_NQR_line_MHz": 92.3}}}, "ground_state": {"method": "r²SCAN", "program": "dft", "energy_above_hull_meV_per_atom": 75, "magnetic_order": "none"}, "notes_on_the_results": {"notes": ["By Löwdin's projections, Bi's p orbital along the axis of Vzz holds 1.15 electrons, and the two across it 0.93 each on average. These counts move charge from anions to cations, so they compare only between sites with like neighbours, and to about 0.03 electron. In our tests such counts followed large changes of a gradient, but not always those of about 10%.", "At Ba and Sn, a coarser mesh of k-points may change the gradient by up to a quarter, or by 0.04 × 10²¹ V/m² where it is small.", "Where the asymmetry is near 1, Vzz's sign and axis say little."]}, "run_times": {"this_property": ["r²SCAN single point with electric field gradients, 2 runs (6 atoms, 800 eV cutoff): 28 s (1,080 k-points) and 41 s (2,160 k-points) on 16 vCPUs (AMD EPYC).", "r²SCAN single point (6 atoms, 540 k-points): 22 s on 4 vCPUs (AMD EPYC).", "Together these used 20 vCPU-minutes."]}}